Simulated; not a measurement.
{"series": "Capture at the (-1/-2) level of Ba on a cation's site, in several hosts", "what_changes": "the host", "about": "These values are gathered from the members' own records, and the series may have further members that aren't given here. A pair of members is compared in the methods that have both. The methods disagree on it if two put it in opposite orders, each by more than any stated margin, and it's otherwise too close to tell if one is within that margin. Signs are counted likewise. A percentage is null where the mean size is within the margin. Agreement between methods doesn't show that they're right.", "quantities": [{"quantity": "the level above the valence band, in eV", "methods_and_checks": ["DFT, in supercells of 120 to 224 sites, with the screened hybrid HSE06, r²SCAN with 1/ε∞ of exact exchange (DD-r²SCAN), the middle-range hybrid HISS and plain r²SCAN. Each has its own band edges and its own curves, along the line between the two charges' minima. A small v is a vacancy. HSE06's levels passed their lab check, missing 55 measured ones, mostly in Si, Ge and GaN, by 0.13 eV on average (10% of the gap), while HISS's and r²SCAN's failed it. HSE06's differences within a host missed by 0.14 eV, nearly their own mean size, its only three in oxides were about 0.4 eV too shallow, and no gate oxide or silicon nitride was checked."], "members": [{"member": "Ba_Zr in monoclinic ZrO₂", "note": "-1 is never the stable charge.", "HSE06": 1.48, "DD-r²SCAN": 1.88, "HISS": 1.94}, {"member": "Ba_Hf in monoclinic HfO₂", "note": "-1 is never the stable charge.", "HSE06": 1.54, "DD-r²SCAN": 2.01, "HISS": 2.0, "r²SCAN": 0.89}], "agreement": {"margin": 0.03, "all methods": {"on_each_member's_sign": {"agree": 2, "disagree": 0}, "on_each_pair's_order": {"agree": 1, "disagree": 0}}, "DD-r²SCAN against HSE06": {"on_each_member's_sign": {"agree": 2, "disagree": 0}, "on_each_pair's_order": {"agree": 1, "disagree": 0}, "mean_difference": 0.435, "mean_absolute_difference_as_percent_of_the_mean_size": 28.8, "mean_absolute_difference_in_changes_between_members_as_percent_of_their_mean_size": 116.7}, "HISS against HSE06": {"on_each_member's_sign": {"agree": 2, "disagree": 0}, "on_each_pair's_order": {"agree": 1, "disagree": 0}, "mean_difference": 0.46, "mean_absolute_difference_as_percent_of_the_mean_size": 30.5, "mean_absolute_difference_in_changes_between_members_as_percent_of_their_mean_size": 0.0}}}, {"quantity": "the mean of the two charges' relaxation energies, in eV", "methods_and_checks": ["DFT, in supercells of 120 to 224 sites, with the screened hybrid HSE06, r²SCAN with 1/ε∞ of exact exchange (DD-r²SCAN), the middle-range hybrid HISS and plain r²SCAN. Each has its own band edges and its own curves, along the line between the two charges' minima. A small v is a vacancy. These missed their lab check: 20 in HSE06, mostly in GaN, were too large by 0.17 eV on average (53% of their mean), as an offset and not a factor, though changes within a host were good to 28%."], "members": [{"member": "Ba_Zr in monoclinic ZrO₂", "note": "-1 is never the stable charge.", "HSE06": 1.43, "DD-r²SCAN": 1.49, "HISS": 1.62}, {"member": "Ba_Hf in monoclinic HfO₂", "note": "-1 is never the stable charge.", "HSE06": 1.41, "DD-r²SCAN": 1.5, "HISS": 1.58, "r²SCAN": 1.11}], "agreement": {"margin": 0.03, "all methods": {"on_each_member's_sign": {"agree": 2, "disagree": 0}, "on_each_pair's_order": {"agree": 0, "disagree": 0, "too_close_to_tell": 1}}, "DD-r²SCAN against HSE06": {"on_each_member's_sign": {"agree": 2, "disagree": 0}, "on_each_pair's_order": {"agree": 0, "disagree": 0, "too_close_to_tell": 1}, "mean_difference": 0.075, "mean_absolute_difference_as_percent_of_the_mean_size": 5.3, "mean_absolute_difference_in_changes_between_members_as_percent_of_their_mean_size": null}, "HISS against HSE06": {"on_each_member's_sign": {"agree": 2, "disagree": 0}, "on_each_pair's_order": {"agree": 0, "disagree": 0, "too_close_to_tell": 1}, "mean_difference": 0.18, "mean_absolute_difference_as_percent_of_the_mean_size": 12.7, "mean_absolute_difference_in_changes_between_members_as_percent_of_their_mean_size": null}}}, {"quantity": "the classical barrier to capturing an electron, in eV, where the level is in the gap and the curves give one under 2.5", "methods_and_checks": ["DFT, in supercells of 120 to 224 sites, with the screened hybrid HSE06, r²SCAN with 1/ε∞ of exact exchange (DD-r²SCAN), the middle-range hybrid HISS and plain r²SCAN. Each has its own band edges and its own curves, along the line between the two charges' minima. A small v is a vacancy. These missed their lab check: half of 16 in HSE06 were 0.12 to 2.3 eV where the measured activation energy is under 0.09, so a high one doesn't show that the real capture is slow."], "members": [{"member": "Ba_Zr in monoclinic ZrO₂", "note": "-1 is never the stable charge."}, {"member": "Ba_Hf in monoclinic HfO₂", "note": "-1 is never the stable charge."}]}, {"quantity": "the classical barrier to capturing a hole, in eV, where the level is in the gap and the curves give one under 2.5", "methods_and_checks": ["DFT, in supercells of 120 to 224 sites, with the screened hybrid HSE06, r²SCAN with 1/ε∞ of exact exchange (DD-r²SCAN), the middle-range hybrid HISS and plain r²SCAN. Each has its own band edges and its own curves, along the line between the two charges' minima. A small v is a vacancy. These missed their lab check: half of 16 in HSE06 were 0.12 to 2.3 eV where the measured activation energy is under 0.09, so a high one doesn't show that the real capture is slow."], "members": [{"member": "Ba_Zr in monoclinic ZrO₂", "note": "-1 is never the stable charge. HSE06's, DD-r²SCAN's and HISS's rest on an extended curve.", "HSE06": 0.02, "HISS": 0.06}, {"member": "Ba_Hf in monoclinic HfO₂", "note": "-1 is never the stable charge. HSE06's, DD-r²SCAN's, HISS's and r²SCAN's rest on an extended curve.", "HSE06": 0.05, "r²SCAN": 0.01}]}]}